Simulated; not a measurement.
{"formula": "CaSn", "space_group": "I4/mmm", "property": "Bader charges", "method": {"name": "r²SCAN, with Bader's analysis of the density", "program": "our DFT code", "known_error": "In our tests on over 100 crystals, our DFT code's and VASP's mean charges of an element differed by 0.01 e in the median, and by about 0.3 e at most, in perchlorates, where our DFT code's match a calculation with all the electrons."}, "notes": ["A Bader charge is not an oxidation state: in a salt it's usually smaller, and in an alloy it also counts how the atoms share the space.", "Our own script averages the atoms' charges, and gives any maximum of the density on a bond between two like atoms of a non-metal or metalloid to those atoms.", "Electrons between the atoms, as in an electride, count as an atom's unless the density has a maximum there.", "The values leave out spin–orbit coupling."], "values": {"mean_charges_e": {"Ca": 1.32, "Sn": -1.32}, "mean_basin_volumes_Å3": {"Ca": 15.5, "Sn": 40.4}}, "structure": {"cell": {"a": 7.077, "c": 8.932}, "sites": [["Ca", "4d", 0, 0.5, 0.25], ["Ca", "4e", 0, 0, 0.2083], ["Sn", "8h", 0.2808, 0.2808, 0]], "relaxed_in": "r²SCAN", "starting_structure": "a calculated one from the Alexandria database"}, "ground_state": {"method": "r²SCAN", "program": "our DFT code", "energy_above_hull_meV_per_atom": 43, "magnetic_order": "none"}, "notes_on_the_results": {"notes": ["The remaining notes are on the crystal's structure and ground state.", "The crystal lies 43 meV per atom above another structure of this formula, one from the Materials Project in space group Cmcm."]}, "run_times": {"this_property": ["Our DFT code, r²SCAN single point with Bader charges (8 atoms, 384 k-points): 20 s on 4 vCPUs (Intel Xeon)."]}}